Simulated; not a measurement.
{"formula": "Ti3AlC4", "space_group": "Pm-3m", "property": "dilute substitutional solute", "of": {"solute": "Co"}, "method": {"name": "r²SCAN supercell, relaxed in a fixed cell and corrected for its strain", "program": "dft", "known_error": "In pure non-magnetic metals, plain r²SCAN missed 22 measured heats of solution by 0.13 eV on average and up to 0.5, 32 changes of volume by 0.6 Å³ and up to 3.8, with transition metals' the worst, and 18 bindings with a vacancy by 0.07 eV and up to 0.2, and all three heats at saturation were 0.3 to 0.7 eV too high; no compound was checked."}, "notes": ["One atom of Co took the place of one of Al or Ti or C in a supercell of 72 atoms that repeats every 9.6 Å, and the atoms were relaxed in the fixed cell. Each of four unlike sites was calculated.", "No site between the atoms was calculated. Each relaxation kept its starting symmetry, so a lower form with less would have been missed. Zero-point motion and the entropy of vibrations are left out.", "An element's sites are numbered in the order in which the structure lists them."], "structure": {"cell": {"a": 4.314}, "sites": [["Ti", "3c", 0, 0.5, 0.5], ["Al", "1a", 0, 0, 0], ["C", "1b", 0.5, 0.5, 0.5], ["C", "3d", 0.5, 0, 0]], "relaxed_in": "r²SCAN", "starting_structure": "an ordered model of a disordered alloy, made by putting other elements into a structure from the Materials Project or the Crystallography Open Database and relaxing it with the learned potential PET-OMat"}, "values": {"replaces": "Al", "heat_of_solution_from_its_element_eV": 0.35, "chemical_potential_of_the_replaced_atom_for_that_heat_from_its_element_eV": -0.39, "heat_of_solution_at_saturation_eV": 1.04, "change_of_volume_Å3_per_solute_atom": -3.0, "solute_moment_μB": 1.4}, "ground_state": {"method": "r²SCAN", "program": "dft", "energy_above_hull_meV_per_atom": 233, "magnetic_order": "none"}, "notes_on_the_results": {"notes": ["Its heat of solution on Al is 0.35 eV, counted from ferromagnetic fcc Co (space group Fm-3m, lower in r²SCAN than its usual form). That is for the growth of the host that favours the solute most, with a chemical potential, counted from the element at 0 K, of −0.39 eV for Al, in equilibrium with elemental C and solid TiC from the Materials Project. It would be 1.84 eV on Ti, 2.19 eV on C2 and 5.19 eV on C1, in the growth that favours each. At saturation the heat on Al is 1.04 eV, with chemical potentials, counted from the elements at 0 K, of −0.69 eV for Co and −0.39 eV for Al, in equilibrium with elemental C, solid TiC from the Materials Project and solid CoAl from the Materials Project. The higher that is, the less dissolves. The host lies 233 meV per atom above its competing phases, which set the chemical potentials. Its own atoms' are on average that much higher, and one element's may be several times that, which would shift the heats. r²SCAN puts the magnetic metal Co too low in energy beside many of its compounds, so a heat that is counted from it may be some tenths of an eV too high, above all where the solute loses its moment.", "Relaxing moves the nearest atoms: 6 C by 0.06 Å inwards on average. By the cell's stress and the host's bulk modulus, each atom of Co would shrink the crystal by 3.0 Å³, or 30% of a mean atom's volume. The Co has a moment of 1.37 μB. A real solute's may fluctuate or be screened, which this calculation can't show, and its size and heat depend on it. The cell has a net moment of 2.02 μB, along the solute's."]}, "run_times": {"this_property": ["Choice of a supercell: 2 s on 16 vCPUs (AMD EPYC).", "r²SCAN single point, 11 runs: from 17 s (8 atoms, 1,944 k-points) to 9.3 min (72 atoms, 6×6×6 k-mesh, spin-polarised) on 16 vCPUs, summing to 29 min.", "r²SCAN relaxation in a fixed cell, 12 runs (72 atoms, 3×3×3 k-mesh): from 18 s (4 steps) to 2.0 min (spin-polarised, 5 steps) on 16 vCPUs (AMD EPYC), summing to 9.7 min.", "Together these used 10 vCPU-hours.", "Its runs, timed or not, include those on the perfect crystal, but not any shared ones behind its elements' energies and its competing phases."]}}